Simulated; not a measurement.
{"formula": "In5SnBi2", "space_group": "Pbam", "property": "orbital make-up of the electronic states", "method": {"name": "r²SCAN+rVV10, with Löwdin's projections of the states", "program": "our DFT code", "known_error": "In our tests on 61 crystals, our DFT code and VASP agreed within 0.05 eV on a centre and 1 point on a share nine times in ten, but another choice of orbitals often changes a share by 10 to 60% of itself, and typically moves a centre by 0.1 eV, or by 0.3 for an early metal's d and 0.7 for a metal's p."}, "notes": ["Our DFT code projects the states on free atoms' orbitals, made orthogonal by Löwdin's method, and our own script averages over energy, so counts and shares are approximate.", "A shell's centre is the mean energy of the middle 80% of its filled states, over all its element's atoms, and its marks are the means around their 10% and 90% points. Its count includes its share of the bonds, so a formally empty shell has one too.", "Energies are from the Fermi level, and states are counted down to −17 eV. A shell may have gaps between its marks, so its centre is a mean and needn't be a level. Weight in a distant band can pull a mark far out, and the centre too.", "Densities of states are of both spins, and are converged to about 5%, except beside narrow peaks and in dips. Those at the Fermi level are averaged over about 0.1 eV, so beside a steep edge they take in its tail.", "The rest of the states lies in shells that aren't named, such as most elements' outer s, or in no orbital, as between the atoms.", "These states are calculated without spin–orbit coupling, which would split Bi 6p, In 5p and Sn 5p."], "values": {"filled_shells": {"In 5s": {"electrons_per_atom": 1.4, "centre_eV": -4.44, "lower_mark_eV": -7.7, "upper_mark_eV": -1.0}, "In 5p": {"electrons_per_atom": 1.6, "centre_eV": null, "lower_mark_eV": null, "upper_mark_eV": -0.7}, "Sn 5s": {"electrons_per_atom": 1.7, "centre_eV": -6.52, "lower_mark_eV": -9.0, "upper_mark_eV": -1.8}, "Sn 5p": {"electrons_per_atom": 2.2, "centre_eV": -3.12, "lower_mark_eV": -8.3, "upper_mark_eV": -0.6}, "Bi 6s": {"electrons_per_atom": 1.8, "centre_eV": -10.66, "lower_mark_eV": -12.0, "upper_mark_eV": -4.5}, "Bi 6p": {"electrons_per_atom": 3.0, "centre_eV": -2.88, "lower_mark_eV": -6.9, "upper_mark_eV": -0.6}}, "states_at_the_fermi_level_per_eV_per_atom": 0.44, "mean_states_per_eV_per_atom_in_ranges_from_the_fermi_level": {"−1.5 to 0 eV": 0.48, "−0.3 to 0 eV": 0.46, "0 to 0.3 eV": 0.48, "0 to 1.5 eV": 0.49}, "shares_at_the_fermi_level_percent": {"In 5p": 36, "Bi 6p": 27, "In 5s": 18, "Sn 5p": 11, "Bi 6s": 2, "Sn 5s": 2, "the rest": 3}, "states_at_the_fermi_level_per_eV_per_atom_of_its_element": {"In 5s": 0.13, "In 5p": 0.25, "Sn 5s": 0.072, "Sn 5p": 0.39, "Bi 6s": 0.04, "Bi 6p": 0.47}}, "structure": {"cell": {"a": 7.378, "b": 13.985, "c": 4.292}, "sites": [["In", "2a", 0, 0, 0], ["In", "4g", -0.0106, 0.2435, 0], ["In", "4h", 0.2599, 0.8761, 0.5], ["Sn", "2c", 0, 0.5, 0], ["Bi", "4h", 0.2433, 0.6271, 0.5]], "relaxed_in": "r²SCAN+rVV10", "starting_structure": "a calculated one from the Alexandria database"}, "ground_state": {"method": "r²SCAN+rVV10", "program": "our DFT code", "energy_above_hull_meV_per_atom": 77, "magnetic_order": "none"}, "notes_on_the_results": {"notes": ["Part of In 5p lies far down, among the s bands, which pull its lower mark down to −10.0 eV, and can pull its centre too, which comes out at −3.80 eV, so neither is given as a value.", "Within 1.5 eV of the Fermi level the density of states, per eV and atom and averaged over about 0.1 eV, is highest (0.53) at +1.20 eV. Within 1.5 eV of the Fermi level it is lowest (0.41) at −0.45 eV."]}, "run_times": {"this_property": ["Our DFT code, r²SCAN+rVV10 single point with density of states (16 atoms, 120 k-points, 675-point k-mesh for the density of states): 36 s on 16 vCPUs (AMD EPYC)."]}}